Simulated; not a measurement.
{"formula": "Cs2Ag2TiS4", "space_group": "P4_2/mcm", "property": "relaxed structure and ground state", "method": {"name": "r²SCAN+D3", "program": "dft", "in_general": "The crystal is relaxed with density functional theory in a plane-wave PAW code, using r²SCAN+D3, with spin. That is r²SCAN, a meta-GGA functional, with the D3(BJ) correction for dispersion forces. DFT starts from a learned potential's guess (PET-MAD or PET-OMat) where that lies near the starting structure, and from the starting structure too where the guess goes far. A few collinear magnetic orders are tried wherever a moment survives, and the relaxation keeps the starting symmetry unless such an order lowers it. All this is at 0 K, for perfectly ordered crystals, without zero-point energy, spin–orbit coupling or a Hubbard U. D3 adds an attraction between pairs of atoms, whose strength goes by their elements and their numbers of neighbours. It is used with Becke–Johnson damping and without its three-body term. D4 has one, but its pair terms differ too, since they depend on charges and have other fitted numbers. In the binding between layers, chains or molecules, that difference outweighed the triples in about half of 38 crystals that we compared. For some elements the pairs' strength can change abruptly with the number of neighbours, which put steps of up to 75 meV per atom in the energies of their measured crystals as we scaled the cells. Such steps turned up with Cr, Mn, Fe, Co, Ni, Ge, Mo, Tc, Ru, Pd, In, Sn, W, Re, Tl and Pb, though seldom with some of them."}, "structure": {"cell": {"a": 6.005, "c": 13.631}, "sites": [["Cs", "4i", 0.2711, 0.2711, 0], ["Ag", "4e", 0, 0.5, 0.25], ["Ti", "2b", 0, 0, 0.25], ["S", "8o", 0.2156, 0.2156, 0.351]], "relaxed_in": "r²SCAN+D3", "starting_structure": "a measured one from the Crystallography Open Database", "before_relaxation": {"space_group": "P4_2/mcm", "cell": {"a": 6.024, "c": 13.566}, "sites": [["Cs", "4i", 0.2714, 0.2714, 0], ["Ag", "4e", 0, 0.5, 0.25], ["Ti", "2b", 0, 0, 0.25], ["S", "8o", 0.2148, 0.2148, 0.3519]]}}, "values": {"volume_Å3_per_atom": 27.31, "density_g_per_cm3": 4.44, "formation_energy_eV_per_atom": -1.183, "band_gap_eV": 1.77, "least_direct_gap_eV": 2.09, "magnetic_order": "none"}, "measured": ["Measured at 153 K: a = 6.024 Å and c = 13.566 Å (Huang and Ibers, Inorganic Chemistry, 2001; COD 4319682). The relaxed volume is 0.1% smaller. In the measured cell, the relaxed fractional coordinates put every atom within 0.02 Å of its measured place."], "notes_on_the_results": {"notes": ["Relaxed Cs₂Ag₂TiS₄: space group P4_2/mcm, 18 atoms in the primitive cell, 27.31 Å³ per atom, 4.44 g/cm³", "Neighbours: Cs has 8 S (4 at 3.57 and 4 at 3.71 Å) [CsS₈ cube]. Ag has 4 S at 2.55 Å and 2 Ti at 3.00 Å [AgS₄ tetrahedron, angles 96 to 119°]. Ti has 4 S at 2.29 Å and 4 Ag at 3.00 Å [TiS₄ tetrahedron]. S has 1 Ti at 2.29 Å, 2 Ag at 2.55 Å and 4 Cs (2 at 3.57 and 2 at 3.71 Å). The shortest Cs–Cs distance is 3.89 Å.", "Formation energy: −1.183 eV per atom, from bcc Cs (space group Im-3m), fcc Ag (space group Fm-3m), ω-Ti (space group P6/mmm; r²SCAN+D3 puts this form 22 meV per atom lower than hcp Ti) and orthorhombic S₈ (space group Fddd).", "Magnetism: no moments survive from a start with parallel spins.", "Band gap (r²SCAN+D3): 1.77 eV, indirect, from M to Γ. The least direct gap is 2.09 eV, at M."]}, "run_times": {"this_calculation": ["r²SCAN+D3 single point, 2 runs (18 atoms): 11 s (18 k-points, spin-polarised) and 12 s (72 k-points) on 4 vCPUs (AMD EPYC).", "r²SCAN+D3 relaxation (18 atoms, 18 k-points, 5 steps): 11 s on 4 vCPUs (AMD EPYC).", "r²SCAN+D3 single point with band energies (18 atoms, 18 k-points, bands at 30 k-points): 10 s on 16 vCPUs (Intel Xeon).", "r²SCAN+D3 single point with band energies (18 atoms, 18 k-points, bands at 11 k-points): 8 s on 4 vCPUs (AMD EPYC).", "s-dftd3, D3 dispersion energies at several volumes (18 atoms): 1 s on 4 vCPUs (AMD EPYC).", "Together these used 5.5 vCPU-minutes."]}}